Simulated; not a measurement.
{"formula": "Na6TlCl8", "space_group": "Fm-3m", "property": "band gap", "method": {"name": "HSE06, without phonons or spin–orbit coupling, but for the values that name the coupling", "program": "dft", "known_error": "We have no test on such magnets, and in our tests on 44 magnetic insulators of 3d metals HSE06 missed the measured gap by 0.7 eV on average."}, "notes": ["Whether the gap is direct is judged in the zone of the magnetic cell, which is twice as large as the crystal's primitive cell and folds its bands.", "That is with the moments along c, and is only an estimate, since a magnet's band edges may be other states in the two methods.", "The remaining notes are on the crystal's structure and ground state.", "r²SCAN+rVV10 can choose the wrong magnetic order, or give one to a crystal that really has none."], "caution": "The crystal's structure or ground state is in some doubt; see the notes after the results.", "values": {"band_gap_eV": 0.7, "gap_type": "indirect", "least_direct_gap_eV": 1.02, "band_gap_with_spin_orbit_eV": 0.7, "sizes_of_the_largest_moments_within_atomic_spheres_μB": {"Tl": 0.29}}, "structure": {"cell": {"a": 11.194}, "sites": [["Na", "24d", 0, 0.25, 0.25], ["Tl", "4a", 0, 0, 0], ["Cl", "8c", 0.25, 0.25, 0.25], ["Cl", "24e", 0.2515, 0, 0]], "relaxed_in": "r²SCAN+rVV10", "starting_structure": "a calculated one from the Alexandria database"}, "ground_state": {"method": "r²SCAN+rVV10", "program": "dft", "energy_above_hull_meV_per_atom": 45, "band_gap_eV": 0.13, "band_gap_with_spin_orbit_eV": 0.13, "magnetic_order": "antiferromagnetic"}, "notes_on_the_results": {"notes": ["Spin–orbit coupling doesn't change the gap in r²SCAN+rVV10 on this structure, and so is taken not to change HSE06's.", "The coupling changes the ground state's gap by at most a third, and on average narrows its direct gaps by under a third of the least one, so the bands are taken not to be inverted by it.", "The remaining notes are on the crystal's structure and ground state.", "By the formula's charges, its Tl has a partly filled s shell, so in the real crystal those ions may split into two valences, and have no moments. In our tests the lowest forms of BaBiO₃, SrBiO₃ and BiO₂ had two Bi sites and no moments."]}, "run_times": {"this_property": ["HSE06 single point with band energies, 2 runs (30 atoms, 18 k-points, spin-polarised): 73 s (bands at 6 k-points) and 75 s (bands at 5 k-points) on 32 vCPUs (Intel Xeon)."]}}